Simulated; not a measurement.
{"formula": "CrMn3Ni12", "space_group": "P4/mmm", "property": "plasma frequency and Fermi velocity", "method": {"name": "r²SCAN", "program": "The DFT code and BoltzTraP2 26.3.1", "known_error": "In our tests on 28 metals, its plasma frequencies missed the measured ones by 13% in the median and were mostly too high, most of all in the magnets Fe and FeSn, at 1.7 and 2.6 times the measured."}, "notes": ["BoltzTraP2 interpolated the bands from 4914 irreducible k-points. The sums over the Fermi surface are at 300 K, without spin–orbit coupling. The plasma frequency is Drude's, unscreened. All electrons are taken to have one mean free path λ, which isn't calculated. Correlations that make electrons heavier are left out.", "These are the figures of the magnetic order that is given, and can change much with that order.", "The remaining notes are on the crystal's structure and ground state.", "r²SCAN puts the magnetic metals Cr, Fe and Co too low in energy beside many of their compounds, so one that has been made can seem unstable, most of all where that element is among its competing phases.", "r²SCAN can give a metal moments that are too large, or that the real one lacks, and can choose the wrong order."], "structure": {"cell": {"a": 3.54, "c": 14.176}, "sites": [["Cr", "1a", 0, 0, 0], ["Mn", "1b", 0, 0, 0.5], ["Mn", "2g", 0, 0, 0.2499], ["Ni", "1c", 0.5, 0.5, 0], ["Ni", "1d", 0.5, 0.5, 0.5], ["Ni", "2h", 0.5, 0.5, 0.249], ["Ni", "4i", 0, 0.5, 0.1235], ["Ni", "4i", 0, 0.5, 0.3746]], "relaxed_in": "r²SCAN", "starting_structure": "a calculated one from the Alexandria database"}, "values": {"plasma_frequency_eV": 4.36, "rms_fermi_velocity_1e5_m_per_s": 3.84, "resistivity_times_mean_free_path_1e-16_ohm_m2": 11.4, "lowest_plasma_frequency_eV": 4.07, "highest_plasma_frequency_eV": 4.5, "resistivity_times_mean_free_path_along_best_axis_1e-16_ohm_m2": 10.4, "resistivity_times_mean_free_path_along_worst_axis_1e-16_ohm_m2": 13.9, "spin_polarisation_of_current_percent": 35}, "ground_state": {"method": "r²SCAN", "program": "dft", "energy_above_hull_meV_per_atom": 8, "magnetic_order": "ferromagnetic"}, "notes_on_the_results": {"notes": ["The plasma frequency is 4.50 eV in the ab plane and 4.07 along c, with a root mean square of 4.36.", "The resistivity times λ is 10.4 × 10⁻¹⁶ Ω m² in the ab plane and 13.9 along c, with a harmonic mean of 11.4.", "The mean plasma frequency is 3.58 eV for the majority spin and 2.49 eV for the minority spin, which add in squares. In these sums the two spins have 0.26 and 0.29 states per eV and atom, with root-mean-square velocities of 4.57 and 3.02 × 10⁵ m/s. With one relaxation time, the current's spin polarisation is 35%, in favour of the majority spin."]}, "run_times": {"this_property": ["r²SCAN single point with band energies, 46 runs (16 atoms, 1,176 k-points, spin-polarised): from 45 s to 1.8 min (both of those: bands at 246 k-points) on 16 vCPUs (AMD EPYC), summing to 56 min.", "BoltzTraP2, band interpolation and Boltzmann transport, 5 runs (16 atoms, 32 bands): from 6 s (56 irreducible k-points) to 36 s (1,805 irreducible k-points) on 4 vCPUs (Intel Xeon), summing to 86 s.", "BoltzTraP2, band interpolation and Boltzmann transport (16 atoms, 32 bands, 4,914 irreducible k-points): 2.5 min on 32 vCPUs (AMD EPYC).", "Together these used 16 vCPU-hours."]}}